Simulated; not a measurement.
{"formula": "BaS", "space_group": "Fm-3m", "property": "relaxed structure and ground state", "method": {"name": "optB88-vdW", "program": "VASP 6.6.1", "in_general": "The crystal is relaxed with density functional theory in VASP, a plane-wave PAW code, using optB88-vdW, a nonlocal van der Waals functional, with spin. DFT starts from a learned potential's guess (PET-MAD or PET-OMat) where that lies near the starting structure, and from the starting structure too where the guess goes far. A few collinear magnetic orders are tried wherever a moment survives, and the relaxation keeps the starting symmetry unless such an order lowers it. All this is at 0 K, for perfectly ordered crystals, without zero-point energy, spin–orbit coupling or a Hubbard U. VASP gives the energies, forces and stresses, and our own optimiser moves the atoms and the cell, with the stress corrected for the finite cutoff."}, "structure": {"cell": {"a": 6.392}, "sites": [["Ba", "4a", 0, 0, 0], ["S", "4b", 0.5, 0.5, 0.5]], "relaxed_in": "optB88-vdW", "starting_structure": "a measured one from the Crystallography Open Database", "before_relaxation": {"space_group": "Fm-3m", "cell": {"a": 6.388}, "sites": [["Ba", "4a", 0, 0, 0], ["S", "4b", 0.5, 0.5, 0.5]]}}, "values": {"volume_Å3_per_atom": 32.64, "density_g_per_cm3": 4.31, "formation_energy_eV_per_atom": -2.313, "band_gap_eV": 2.19, "least_direct_gap_eV": 2.29, "magnetic_order": "none"}, "measured": ["Measured at an unlisted temperature: a = 6.388 Å (Wyckoff, Crystal Structures, volume 1, 1963; COD 9008600). The relaxed volume is 0.2% larger."], "notes_on_the_results": {"notes": ["Relaxed BaS: space group Fm-3m, 2 atoms in the primitive cell, 32.64 Å³ per atom, 4.31 g/cm³", "Neighbours: Ba has 6 S at 3.20 Å [BaS₆ octahedron]. S has 6 Ba at 3.20 Å.", "Formation energy: −2.313 eV per atom, from bcc Ba (space group Im-3m) and orthorhombic S₈ (space group Fddd).", "Magnetism: no moments survive from a start with parallel spins.", "Band gap (optB88-vdW): 2.19 eV, indirect, from Γ to X. The least direct gap is 2.29 eV, at X."]}, "run_times": {"this_calculation": ["VASP, optB88-vdW single point, 2 runs (2 atoms): 11 s (4×4×4 k-mesh, spin-polarised, light settings) and 16 s (7×7×7 k-mesh) on 16 vCPUs (AMD EPYC).", "The learned potential PET-OMat, finite-difference Hessian to precondition DFT's relaxation (2 atoms): 8 s on 4 vCPUs (AMD EPYC).", "VASP, optB88-vdW relaxation (2 atoms, 4×4×4 k-mesh, 3 steps): 37 s on 16 vCPUs (AMD EPYC).", "VASP, optB88-vdW single point with band energies (2 atoms, 5×5×5 k-mesh, bands at 66 k-points): 26 s on 16 vCPUs (AMD EPYC).", "Together these used 25 vCPU-minutes."]}}